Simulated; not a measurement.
{"step": "SiH2Cl2* → SiH2Cl* + Cl*", "covered_by": "CH2CHCH2*, 4 in the cell, or 3.4 a nm²", "face": "CoSi(100)", "about": "Part of a network of reactions for the thermal atomic layer deposition of CoSi on itself. The slab was cut from the crystal at rev-vdW-DF2's lattice (a = 4.419 Å), and is 7.5 Å thick, with its lowest 50% of atoms held and Co and Si outermost. In rev-vdW-DF2 it had the lowest surface energy, by only 1 to 3%, of 29 endings of 6 low-index faces that aren't polar, each in its smallest cell, at chemical potentials midway between those of the film's equilibria with its two neighbouring solids. In rev-vdW-DF2's tests of this slab with Cl, CO and an adatom, a finer k-mesh than the energies' moved an energy of adsorption by up to 0.008 eV (0.5%), a wider cell (where the site was the same) by 0.005 eV (0.3%), and more held layers by 0.01 eV (0.7%), where the percentages are of those energies' mean size. The clean slab has no moment in rev-vdW-DF2, but r²SCAN+rVV10 has a magnetic state that is 20 meV an atom lower, which isn't used.", "method": "Plane-wave PAW DFT in our DFT code. rev-vdW-DF2 made the structures and vibrations, from starts that learned potentials proposed, and r²SCAN+rVV10, optB88-vdW and RPBE are single points on those structures. optB88-vdW is close kin to rev-vdW-DF2, so their agreement shows little. RPBE has no dispersion, so it binds large fragments too weakly, to the slab and to each other. A star marks what is adsorbed. Energies are electronic, with no zero-point energy unless they say so. PET-MAD ran with D3 dispersion. The slab is Co48Si48, with its lowest 48 atoms held, in a cell of 1.17 nm² by 25 Å, with a dipole correction. Its k-mesh is 2×2 shifted for structures and 3×3 for energies, which are extrapolated from a Gaussian smearing of 0.2 eV. Each energy had a search for lower electronic states. rev-vdW-DF2's also tested for a magnet, and the other methods have spin only where it found one. In a bond or a structure the slab's atoms are marked (s) and the layer's (l), and z is from the slab's highest atom under the layer alone. Atoms count as bonded within 1.22 times the sum of their covalent radii plus 0.1 Å, and hollows of different stacking aren't told apart. Wavenumbers are with the slab held still, so by the reduced mass the stretch of a bond to one of its atoms is too low, by up to about half where that atom is much the lighter. The layer is held still too, so the stretch of a heavy atom's bond to one of its light atoms can be several times too low. The layer's copies are spectators, and whatever the equation names is added to them. Every structure has that same count, which stay whole on the slab but are arranged anew, and its energy is taken against the layer alone, as its own search arranged it, which needn't be the lowest way. What is added can squeeze the spectators into the rest of a small cell, which can cost more than on a wide face at this coverage. Only a metal atom that is added, bare or in a complex, may bond to spectators, and not if one of its ligands is their like. Any other bond to one counts as another species, and so as another step. Whether such a layer would form, or last at a process's temperature, isn't tested here. Each reactant and product is at its lowest found, in a cell of its own with the whole layer. But SiH2Cl2* was sought by landing the free molecule, so a lower form may lie behind a barrier. A path may pass through such a form, and the values still count from the given one.", "the_layer_alone_in_rev-vdW-DF2": {"copies_by_their_bonds": {"C to 1 Co (×2); C to 1 Si": 4}}, "search": "The learned potential PET-MAD began 18 scans and 40 guesses with the bonds half made, tried tops in 80 further arrangements of the spectators, and refined the lowest. DFT tried 3 of its lowest paths, and a lower one may exist. Moves between sites, of the spectators too, are taken to be faster than the step.", "known_errors": ["Against 15 barriers of small molecules on Ru, Rh, Ir and NiAl, derived from measurements (three are those of functionals that match molecular beams, one of them RPBE), the mean absolute error was 0.41 eV (46% of the mean size) in rev-vdW-DF2, 0.50 (55%) in r²SCAN+rVV10, 0.35 (39%) in optB88-vdW and 0.16 (18%) in RPBE. On average rev-vdW-DF2 put the 7 from the gas 0.56 eV (77%) too low, the 5 splittings on the surface 0.29 eV (31%) too low and the 3 recombinations 0.28 eV (22%) too high. In rev-vdW-DF2, 29 differences between them of over 0.2 eV (0.87 on average) were 58% off, and 86% had the right sign. So rev-vdW-DF2 missed our pass mark (0.2 eV and 25%, with differences under 50% off and 85% right in sign). RPBE met it. Trends between faces are barely tested. No measured case had a halogen, a precursor or a large ligand, or was on Mo or a silicide.", "That check is of clean faces. Among spectators only two values were checked, water's binding among O on Ru and CO's barrier to burning among O on Rh (with 0.44 of a layer, against the measured 0.5), and the mean absolute error was 0.18 eV (20% of the mean size) in rev-vdW-DF2, 0.33 (37%) in r²SCAN+rVV10, 0.18 (21%) in optB88-vdW and 0.27 (30%) in RPBE. These are too few for a pass.", "A lower arrangement may exist. A fragment that is no step's reactant has seldom had such a start.", "Of 161 random states and tops on covered faces, a search twice as long from another seed found one lower by over 0.1 eV for 29 (18%), by 1.12 eV at most, and only a higher one for 25. It found one for 1 of the 2 that had none.", "In 14 random cases with no spin in the narrower cells, VASP's r²SCAN+rVV10 gave the saddles' heights over their two ends within 0.008 eV of this program's on average (1.0% of their mean size), and 0.04 eV at worst."], "outcome": "The top is a saddle that was converged on DFT's forces, with a negative curvature along its mode. DFT relaxations from its two sides gave the structures before and after it. Those could stop at 0.05 eV/Å, so either may be a shelf and no true minimum.", "top_above_the_reactants_eV": {"covered": {"rev-vdW-DF2": 0.41, "r²SCAN+rVV10": 0.49, "optB88-vdW": 0.41, "RPBE": 0.34, "range": "0.15 eV, 36% of their mean size (0.08 eV without RPBE)"}, "clean": {"rev-vdW-DF2": 0.42, "r²SCAN+rVV10": 0.46, "optB88-vdW": 0.41, "RPBE": 0.38}}, "top_above_the_free_molecule_eV": {"covered": {"rev-vdW-DF2": -0.66, "r²SCAN+rVV10": -0.88, "optB88-vdW": -0.62, "RPBE": 1.06, "range": "1.94 eV, 241% of their mean size (0.26 eV without RPBE)", "signs": "differ, but only by RPBE's"}, "clean": {"rev-vdW-DF2": -1.24, "r²SCAN+rVV10": -1.42, "optB88-vdW": -1.19, "RPBE": -0.34}}, "top_above_the_products_eV": {"covered": {"rev-vdW-DF2": 0.9, "r²SCAN+rVV10": 1.04, "optB88-vdW": 0.84, "RPBE": 0.77, "range": "0.27 eV, 30% of their mean size (0.20 eV without RPBE)"}, "clean": {"rev-vdW-DF2": 0.62, "r²SCAN+rVV10": 0.74, "optB88-vdW": 0.48, "RPBE": 0.43}}, "reaction_energy_eV": {"covered": {"rev-vdW-DF2": -0.48, "r²SCAN+rVV10": -0.56, "optB88-vdW": -0.44, "RPBE": -0.43, "range": "0.13 eV, 27% of their mean size (0.12 eV without RPBE)", "signs": "agree"}, "clean": {"rev-vdW-DF2": -0.2, "r²SCAN+rVV10": -0.28, "optB88-vdW": -0.08, "RPBE": -0.05}}, "rise_of_the_top_from_the_clean_face_eV": {"rev-vdW-DF2": 0.58, "r²SCAN+rVV10": 0.54, "optB88-vdW": 0.58, "RPBE": 1.4, "range": "0.86 eV, 111% of their mean size (0.04 eV without RPBE)", "signs": "agree"}, "entrance": "PET-MAD pressed the molecule through the layer onto the slab and lifted it off in several ways, and DFT relaxed only the highest point of the lowest one or two, with the height of its centre held and springs that keep its bonds from stretching far, which can raise it. A point whose layer then moved by over 0.8 Å is passed over, so the easiest way in may be lower. It lay 5.5 Å from the slab, and at -0.24 eV against the free molecule in rev-vdW-DF2. So no clear barrier over the gas was seen, but the potential may hide one further in.", "rates": {"about": "By transition-state theory, at kT/h over the highest in free energy of the top and the two sides, with no tunnelling, diffusion or count of equivalent paths. Where two fragments meet, a constant is per site, and is to be multiplied by both coverages. The adsorbate's atoms vibrate harmonically on a rigid slab, with imaginary modes and those under 50 cm⁻¹ raised to that, which understates the entropy of what is loosely bound. They leave out the layer's own vibrations and the entropy of its arrangements.", "°C": [200, 300, 400], "forward": {"rev-vdW-DF2_zero_point_change_to_the_top_eV": 0.01, "rev-vdW-DF2_prefactor_over_the_top_at_300_°C_per_s": "3.2e+12", "log10_rate_constant_per_s": {"rev-vdW-DF2": [8.0, 8.8, 9.4], "r²SCAN+rVV10": [7.2, 8.2, 8.8], "optB88-vdW": [8.1, 8.9, 9.4], "RPBE": [8.8, 9.5, 9.9], "range": [1.6, 1.3, 1.1], "range_without_RPBE": [0.9, 0.7, 0.6]}}, "backward": {"rev-vdW-DF2_zero_point_change_to_the_top_eV": 0.02, "rev-vdW-DF2_prefactor_over_the_top_at_300_°C_per_s": "3.4e+12", "log10_rate_constant_per_s": {"rev-vdW-DF2": [2.7, 4.5, 5.7], "r²SCAN+rVV10": [1.2, 3.1, 4.5], "optB88-vdW": [3.3, 4.9, 6.0], "RPBE": [4.1, 5.6, 6.6], "range": [2.9, 2.5, 2.1], "range_without_RPBE": [2.1, 1.8, 1.5]}}, "from_the_gas": {"about": "Of an ideal gas that is trapped at every collision, and then either leaves or takes this step, on 15 sites a nm². It assumes a free way to where the path begins, which may be a ready hole in the layer, so the real chance may be orders of magnitude lower.", "collisions_per_site_and_s_at_10_Pa": [8000.0, 7300.0, 6700.0], "log10_chance_per_collision_if_the_way_in_is_free": {"rev-vdW-DF2": [0.0, -0.1, -0.3], "r²SCAN+rVV10": [0.0, 0.0, 0.0], "optB88-vdW": [0.0, -0.2, -0.5], "RPBE": [-16.5, -14.4, -12.9], "range": [16.5, 14.4, 12.9], "range_without_RPBE": [0.0, 0.2, 0.5]}}}, "in_rev-vdW-DF2": {"apart": {"SiH2Cl2*": "Si to 1 Co; H to 1 Co; Cl to 1 Co", "Cl*": "Cl to 1 Co", "SiH2Cl*": "Si to 2 Co and 1 Si; H to 1 Co; Cl to 1 Co"}, "along_the_path": {"before": {"eV_against_the_top_on_the_structures_mesh": -0.35, "parting_Si2–Cl5_Å": 2.31, "bonded": "Si to 1 Co and 1 Si; H to 1 Co; Cl to 1 Co"}, "top": {"eV_against_the_top_on_the_structures_mesh": 0.0, "parting_Si2–Cl5_Å": 3.07, "bonded": "Si to 1 Co and 1 Si; H to 1 Co; Cl to 1 Co"}, "after": {"eV_against_the_top_on_the_structures_mesh": -0.01, "parting_Si2–Cl5_Å": 3.32, "bonded": "Si to 1 Co and 1 Si; H to 1 Co; Cl to 1 Co"}}, "at_the_top": {"bonds_to_the_slab_Å": {"Si2–Co(s)": [2.27], "Si2–Si(s)": [2.4], "H4–Co(s)": [1.54], "Cl5–Co(s)": [2.23]}, "own_bonds_Å": {"Cl1–Si2": 2.1, "Si2–H3": 1.49, "Si2–H4": 1.69}, "bader_charge_e": -0.61, "bader_charges_e": {"Cl1": -0.73, "Si2": 1.75, "H3": -0.63, "H4": -0.45, "Cl5": -0.54}, "work_function_eV": {"the_layer_alone": 4.07, "with_it": 4.64}, "wavenumbers_cm-1": "66 76 96 121 161 170 249 271 446 493 572 836 1112 1791 2169", "to_the_nearest_spectators_Å": ["H3–H(l) 1.88", "H4–H(l) 2.03", "Cl1–H(l) 2.43"], "structure_Å": "Cl1 0.00 0.00 3.26; Si2 -1.22 -0.91 1.80; H3 -2.30 -1.39 2.71; H4 -1.70 0.61 1.22; Cl5 1.24 -2.74 1.97; Si(s) -0.74 -2.16 -0.19; Co(s) -1.66 0.03 -0.21; Co(s) 1.39 -3.09 -0.22; H(l) -3.51 -2.66 2.02; H(l) -3.25 1.25 2.38; H(l) 1.32 1.77 2.25"}}, "notes": ["In RPBE the reactant lies above the free molecule at this structure, so barriers and rates from that state mean little there."], "doubts": ["Some of these results are doubtful; see the notes after them."], "notes_on_the_results": {"doubts": ["In rev-vdW-DF2 1 of 5 starts of SiH2Cl2* didn't stay as they were. The lowest of those became SiHCl2* + H*, 0.28 eV above the given state, which may be short-lived.", "On PET-MAD 12 of 56 starts of SiH2Cl2* broke up, so it may split where it reaches the slab, as most of those starts put it in a ready hole in the layer. Its state is only the lowest that stayed whole.", "In rev-vdW-DF2 1 of 3 starts of SiH2Cl2* on the clean face didn't stay as they were. The lowest of those became SiHCl2* + H*, 0.18 eV above the given state, which may be short-lived.", "On PET-MAD 21 of 112 starts of SiH2Cl2* on the clean face broke up, so it may split as it lands. Its state is only the lowest that stayed whole.", "On a rigid slab the saddle has no imaginary mode, so its lowest one is left out of the rates."]}, "run_times": ["a search for a fragment's layers with the learned potential PET-MAD (176 atoms): 5,891 s on 16 vCPUs (AMD EPYC).", "anneals by molecular dynamics, and relaxations with a learned potential, and not DFT (128 atoms): 136 s on one shared H100.", "relaxations with a learned potential, and not DFT (128 atoms): 2 s on one shared H100.", "rev-vdW-DF2 relaxation of a slab in our DFT code, 5 runs (128 atoms): 134 to 303 s each on 16 vCPUs (AMD EPYC, Intel Xeon).", "rev-vdW-DF2 single point on a slab in our DFT code, with a search for lower electronic states, 4 runs (128 to 133 atoms): 40 to 891 s each on 16 vCPUs (AMD EPYC, Intel Xeon).", "a search for a fragment's poses with the learned potential PET-MAD (101 atoms): 979 s on 16 vCPUs (AMD EPYC).", "a search for a step's saddles with the learned potential PET-MAD, 2 runs (101 to 133 atoms): 582 to 1,928 s each on 16 vCPUs (AMD EPYC, Intel Xeon).", "a search for a fragment's poses among spectators with the learned potential PET-MAD (133 atoms): 1,306 s on 16 vCPUs (AMD EPYC).", "rev-vdW-DF2 search for a saddle and its ends in our DFT code, with the learned potential PET-MAD choosing the steps (133 atoms): 2,064 s on 16 vCPUs (Intel Xeon).", "r²SCAN+rVV10 single point on a slab in our DFT code, with a search for lower electronic states, 2 runs (128 to 133 atoms): 248 to 271 s each on 16 vCPUs (Intel Xeon).", "optB88-vdW single point on a slab in our DFT code, with a search for lower electronic states, 2 runs (128 to 133 atoms): 68 to 144 s each on 16 vCPUs (AMD EPYC, Intel Xeon).", "RPBE single point on a slab in our DFT code, with a search for lower electronic states, 2 runs (128 to 133 atoms): 55 to 69 s each on 16 vCPUs (AMD EPYC).", "rev-vdW-DF2 force constants of an adsorbate by finite differences in our DFT code (133 atoms): 535 s on 16 vCPUs (AMD EPYC)."]}